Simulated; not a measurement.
{"formula": "Ge(SO4)2", "space_group": "C2/c", "property": "phonon spectrum", "method": {"name": "harmonic phonons by finite displacements in r²SCAN+rVV10", "program": "The DFT code for the forces and phonopy 4.13 for the interpolation, with our own scripts for the force constants and sums", "known_error": "In our tests of r²SCAN on insulators without moments, the highest optical frequency at Γ, without any longitudinal shift, was typically 1.3% from the measured one (91 crystals) and the entropy at 298 K 1.2% (62), with nine in ten within about 6 and 4%, but one soft polar mode was 30% too low."}, "notes": ["The force constants are from frozen waves at 6 distinct wavevectors, on a superlattice that is at least 13 Å across. One further wave was calculated apart, and the interpolation doesn't use it.", "The LO–TO splitting is from Born charges and ε∞ found by perturbation theory with r²SCAN.", "The optical frequencies at Γ are without the shift of the longitudinal modes.", "The sums over the modes are given whether or not the crystal survives to each temperature, and leave out anharmonicity and thermal expansion.", "An instability between the calculated wavevectors could be missed, as could a weak one to a uniform strain.", "The Debye temperature is that of a Debye spectrum with the same mean frequency, and can lie far from the usual one, which rests on the sound waves.", "Wavevectors q are in the reciprocal axes of the conventional cell.", "The remaining notes are on the crystal's structure and ground state.", "The gap in r²SCAN+rVV10 is typically 20 to 30% too narrow, by our tests."], "caution": "Some of these results are doubtful; see the notes after them.", "values": {"has_imaginary_modes": false, "highest_frequency_cm-1": 1424, "optical_frequencies_at_gamma_cm-1": [70, 92, 98, 115, 119, 128, 158, 175, 192, 193, 193, 206, 233, 235, 235, 236, 273, 275, 284, 300, 307, 309, 312, 322, 368, 373, 377, 394, 396, 406, 417, 546, 552, 570, 580, 582, 586, 590, 590, 597, 597, 607, 615, 711, 715, 723, 737, 896, 905, 915, 918, 949, 962, 963, 972, 993, 1003, 1026, 1111, 1381, 1383, 1386, 1390], "highest_longitudinal_frequency_at_gamma_cm-1": 1424, "frequencies_at_zone_boundary_cm-1": {"q = (1, 0, 0)": [23, 59, 60, 64, 100, 107, 114, 121, 126, 154, 174, 179, 197, 203, 213, 220, 226, 237, 243, 274, 276, 285, 290, 310, 313, 315, 326, 359, 374, 375, 396, 404, 408, 422, 548, 553, 568, 581, 583, 586, 589, 591, 599, 602, 607, 614, 713, 720, 726, 735, 902, 906, 913, 919, 958, 960, 966, 967, 978, 1026, 1028, 1140, 1378, 1381, 1385, 1411], "q = (1/2, 1/2, 0)": [41, 48, 56, 64, 88, 104, 112, 122, 126, 159, 175, 180, 189, 199, 211, 218, 227, 234, 247, 273, 278, 286, 297, 305, 310, 314, 323, 363, 375, 375, 399, 404, 414, 415, 547, 559, 562, 580, 585, 585, 588, 596, 597, 600, 607, 614, 712, 720, 726, 743, 894, 907, 920, 928, 960, 960, 964, 966, 988, 1013, 1032, 1118, 1381, 1388, 1390, 1416], "q = (1, 0, 1/2)": [43, 43, 61, 61, 85, 85, 125, 125, 136, 136, 176, 176, 196, 196, 223, 223, 238, 238, 246, 246, 285, 285, 295, 295, 328, 328, 354, 354, 376, 376, 400, 400, 410, 410, 552, 552, 573, 573, 584, 584, 591, 591, 603, 603, 611, 611, 718, 718, 728, 728, 898, 898, 924, 924, 954, 954, 983, 983, 1004, 1004, 1090, 1090, 1379, 1379, 1396, 1396], "q = (1/2, 1/2, 1/2)": [48, 58, 62, 65, 83, 91, 116, 125, 138, 139, 168, 173, 192, 198, 221, 226, 240, 241, 243, 249, 282, 282, 290, 293, 329, 332, 351, 357, 370, 376, 400, 400, 410, 410, 549, 552, 572, 573, 584, 586, 588, 590, 603, 604, 610, 614, 717, 717, 733, 739, 900, 904, 916, 924, 947, 951, 969, 981, 1012, 1015, 1072, 1082, 1381, 1384, 1396, 1408], "q = (0, 0, 1/2)": [53, 53, 57, 57, 92, 92, 121, 121, 134, 134, 172, 172, 195, 195, 228, 228, 240, 240, 253, 253, 277, 277, 292, 292, 334, 334, 354, 354, 373, 373, 397, 397, 418, 418, 550, 550, 571, 571, 587, 587, 589, 589, 603, 603, 612, 612, 718, 718, 741, 741, 902, 902, 918, 918, 946, 946, 972, 972, 1018, 1018, 1101, 1101, 1383, 1383, 1392, 1392]}, "dispersion_cm-1": {"(ζ, 0, 0)": {"ζ = 0": [0, 0, 0, 70, 92, 97, 115, 121, 128, 158, 175, 192, 193, 193, 206, 233, 235, 236, 237, 273, 275, 284, 300, 307, 312, 316, 322, 368, 374, 377, 394, 396, 406, 417, 548, 552, 570, 580, 582, 586, 589, 592, 597, 597, 609, 615, 711, 723, 724, 737, 896, 905, 915, 919, 962, 963, 968, 972, 993, 1026, 1032, 1111, 1383, 1386, 1390, 1397], "ζ = 1/2*": [8, 37, 45, 63, 98, 102, 118, 122, 122, 156, 175, 181, 195, 200, 209, 228, 228, 236, 241, 273, 276, 285, 295, 307, 314, 315, 325, 363, 374, 376, 395, 401, 407, 420, 547, 552, 569, 581, 583, 587, 588, 592, 599, 599, 608, 615, 712, 720, 727, 736, 899, 905, 917, 917, 961, 963, 966, 967, 984, 1027, 1030, 1126, 1381, 1383, 1387, 1405], "ζ = 1": [23, 59, 60, 64, 100, 107, 114, 121, 126, 154, 174, 179, 197, 203, 213, 220, 226, 237, 243, 274, 276, 285, 290, 310, 313, 315, 326, 359, 374, 375, 396, 404, 408, 422, 548, 553, 568, 581, 583, 586, 589, 591, 599, 602, 607, 614, 713, 720, 726, 735, 902, 906, 913, 919, 958, 960, 966, 967, 978, 1026, 1028, 1140, 1378, 1381, 1385, 1411]}, "(0, ζ, 0)": {"ζ = 0": [0, 0, 0, 70, 92, 97, 115, 119, 129, 158, 175, 192, 193, 193, 206, 233, 235, 235, 236, 275, 275, 284, 300, 307, 309, 313, 322, 368, 373, 377, 394, 400, 417, 418, 546, 564, 570, 580, 583, 586, 589, 590, 597, 597, 607, 615, 711, 715, 723, 750, 896, 915, 918, 939, 949, 962, 963, 972, 993, 1003, 1026, 1115, 1381, 1386, 1390, 1424], "ζ = 1/2*": [27, 49, 52, 75, 86, 103, 111, 124, 126, 158, 175, 180, 191, 200, 212, 220, 227, 229, 249, 273, 278, 287, 296, 306, 309, 314, 323, 363, 375, 376, 399, 405, 414, 414, 547, 559, 562, 580, 585, 588, 588, 596, 596, 601, 606, 613, 711, 720, 725, 745, 893, 907, 922, 932, 955, 960, 961, 969, 986, 1013, 1032, 1119, 1382, 1383, 1390, 1419], "ζ = 1": [23, 59, 60, 64, 100, 107, 114, 121, 126, 154, 174, 179, 197, 203, 213, 220, 226, 237, 243, 274, 276, 285, 290, 310, 313, 315, 326, 359, 374, 375, 396, 404, 408, 422, 548, 553, 568, 581, 583, 586, 589, 591, 599, 602, 607, 614, 713, 720, 726, 735, 902, 906, 913, 919, 958, 960, 966, 967, 978, 1026, 1028, 1140, 1378, 1381, 1385, 1411]}, "(0, 0, ζ)": {"ζ = 0": [0, 0, 0, 70, 92, 97, 115, 119, 128, 158, 175, 192, 193, 193, 206, 233, 235, 236, 237, 273, 275, 300, 300, 307, 312, 322, 326, 368, 377, 388, 396, 406, 411, 417, 547, 552, 570, 580, 582, 586, 589, 590, 597, 597, 615, 616, 711, 723, 737, 745, 896, 905, 915, 921, 954, 962, 963, 972, 993, 1026, 1100, 1111, 1383, 1386, 1388, 1390], "ζ = 1/4*": [27, 30, 66, 76, 80, 84, 106, 126, 131, 163, 164, 180, 186, 203, 213, 232, 234, 241, 245, 267, 276, 280, 293, 305, 327, 329, 334, 366, 375, 384, 391, 403, 412, 421, 548, 551, 569, 577, 584, 586, 586, 593, 599, 600, 613, 614, 713, 721, 738, 743, 898, 904, 916, 920, 947, 956, 969, 970, 1004, 1024, 1100, 1107, 1383, 1384, 1391, 1391], "ζ = 1/2": [53, 53, 57, 57, 92, 92, 121, 121, 134, 134, 172, 172, 195, 195, 228, 228, 240, 240, 253, 253, 277, 277, 292, 292, 334, 334, 354, 354, 373, 373, 397, 397, 418, 418, 550, 550, 571, 571, 587, 587, 589, 589, 603, 603, 612, 612, 718, 718, 741, 741, 902, 902, 918, 918, 946, 946, 972, 972, 1018, 1018, 1101, 1101, 1383, 1383, 1392, 1392]}}, "density_of_states": {"bin_width_cm-1": 100, "percent_of_modes": [9, 11, 16, 12, 4, 13, 5, 6, 1, 12, 4, 1, 0, 5, 1]}, "mean_frequency_cm-1": 532, "mean_frequency_by_element_cm-1": {"Ge": 269, "S": 663, "O": 532}, "debye_temperature_of_the_mean_frequency_K": 1020, "widest_gap_cm-1": 237, "branch_groups": [{"branches": 34, "range_cm-1": [0, 424], "kinetic_energy_percent": {"O": 70, "Ge": 16, "S": 14}}, {"branches": 12, "range_cm-1": [545, 616], "kinetic_energy_percent": {"O": 85, "S": 12}}, {"branches": 4, "range_cm-1": [711, 750], "kinetic_energy_percent": {"O": 78, "S": 21}}, {"branches": 12, "range_cm-1": [893, 1140], "kinetic_energy_percent": {"O": 72, "S": 28}}, {"branches": 4, "range_cm-1": [1377, 1424], "kinetic_energy_percent": {"O": 58, "S": 42}}], "zero_point_energy_meV_per_atom": 98.9, "vibrational_free_energy_meV_per_atom": {"50 K": 99, "100 K": 97, "200 K": 89, "298 K": 76, "600 K": 5, "1000 K": -140}, "vibrational_entropy_J_per_K_mol_atoms": {"50 K": 1.6, "100 K": 4.5, "200 K": 10.5, "298 K": 15.9, "600 K": 28.8, "1000 K": 40.2}, "isochoric_heat_capacity_J_per_K_mol_atoms": {"50 K": 2.6, "100 K": 6.1, "200 K": 11.6, "298 K": 15.4, "600 K": 21.1, "1000 K": 23.3}, "isochoric_specific_heat_at_298_K_J_per_g_K": 0.64, "mean_on_site_force_constant_N_per_m": {"Ge": 455, "S": 1202, "O": 381}, "rms_displacement_along_one_axis_at_298_K_Å": null, "rms_displacement_along_one_axis_at_0_K_Å": null, "rms_displacement_by_axis_at_298_K_Å": null}, "structure": {"cell": {"a": 12.419, "b": 6.694, "c": 8.568, "beta": 127.56}, "sites": [["Ge", "4e", 0, 0.0124, 0.25], ["S", "8f", 0.0892, 0.2385, 0.5446], ["O", "8f", 0.0532, 0.2194, 0.1474], ["O", "8f", 0.0869, 0.1871, 0.7147], ["O", "8f", 0.1536, 0.0632, 0.511], ["O", "8f", 0.1535, 0.4249, 0.5804]], "relaxed_in": "r²SCAN+rVV10", "starting_structure": "a calculated one from the Alexandria database"}, "ground_state": {"method": "r²SCAN+rVV10", "program": "dft", "energy_above_hull_meV_per_atom": 67, "magnetic_order": "none"}, "notes_on_the_results": {"notes": ["No mode is imaginary at the wavevectors that were calculated. Between them the interpolation dips to 9i cm⁻¹ in a few modes, which is probably its own error. Calculated directly at q = (0, 1/4, 0), where it gave 8i, the lowest mode is 15 cm⁻¹. At its other dips, calculated directly, the lowest mode is 11 cm⁻¹ at q = (1/3, 0, 0).", "The zone's boundary is listed only where a wave doubles the cell. The softest mode there has 49% of its kinetic energy on O, 26% on Ge and 25% on S, and moves the atoms mostly along b.", "The displacements are unsettled and may be far off, and the sums at 50 to 200 K are less sure than the rest, since they rest on the longest waves, which the interpolation makes too soft.", "The dispersion's lines are in the reciprocal axes of the conventional cell, and run from Γ up to the wave that doubles the primitive cell. A point with * is interpolated, which is least sure for the lowest branches, and can make a real mode imaginary. At ζ = 0 the longitudinal modes have their shift for that direction. Here the interpolation may well make the lowest modes too soft.", "The remaining notes are on the crystal's structure and ground state.", "The crystal lies 67 meV per atom above another structure of this formula, one from our own calculations in space group P-3, whose strongest bonds, judged by their lengths, form layers."]}, "run_times": {"this_property": ["r²SCAN+rVV10 single point, 2 runs (22 atoms, 48 k-points): 16 to 21 s each on 4 vCPUs (AMD EPYC).", "r²SCAN+rVV10 single point, 186 runs: from 7 s (22 atoms, 48 k-points) to 92 s (176 atoms, 6 k-points) on 16 vCPUs (AMD EPYC), summing to 86 min.", "r²SCAN DFPT permittivity and Born charges with their ground state (22 atoms, 36 k-points, further k-points of its own for the field's response): 32 s on 4 vCPUs (Intel Xeon 6975P-C).", "phonopy, phonon spectrum and thermal properties from given force constants (22 atoms): 14 s on 4 vCPUs (AMD EPYC).", "phonopy, phonon density of states from given force constants (22 atoms): 8 s on 4 vCPUs (AMD EPYC).", "phonopy, phonon dispersion from given force constants (22 atoms): 2 s on 4 vCPUs (AMD EPYC).", "Together these used 23 vCPU-hours."]}}